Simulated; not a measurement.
{"formula": "Y3Ir4Sn4", "space_group": "Immm", "property": "optical response and colour of a metal", "method": {"name": "r²SCAN", "program": "dft", "known_error": "In our tests on 21 metals, its reflectance near 633 nm missed the measured one by 4 percentage points in the median, but by 19 to 28 in copper, TiN and AuAl₂, and in an earlier test by 38 in VN."}, "notes": ["The spectrum is that of independent particles, without local fields or spin–orbit coupling. The free electrons' damping isn't calculated, but taken as 0.1 eV. The transitions between bands are smeared by 0.1 eV, and their lifetimes, which would smooth peaks and dips, are left out.", "A reflectance is a flat surface's at normal incidence, and the colour is that of its mirror reflection in daylight. They and ε are means over polarisations. The film is free-standing and has that mean ε, and the sunlight is AM1.5G. The sphere is far smaller than the wavelength, and a value for a range is a mean over photon energy. The dip is the lowest clear local minimum from 390 to 750 nm, and its place is only rough.", "The lowest plasmon is taken as the first energy at which ε₁ rises through zero with an ε₂ under 2, or under 5 if that zero is sharp. The strongest peak of energy loss can lie far higher. Over 8 eV ε₁ often grazes zero, so the plasmon can be many eV wide, and another zero could have counted. Its energy hasn't been tested against measurement."], "values": {"unscreened_plasma_energy_of_free_electrons_eV": 3.27, "least_unscreened_plasma_energy_over_polarisations_eV": 2.27, "polarisation_of_plasmon_and_onset": "along a", "lowest_plasmon_eV": 14.82, "interband_onset_eV": null, "reflectance_percent": {"450 nm": 38, "550 nm": 45, "633 nm": 45, "650 nm": 46}, "permittivity_at_633_nm": {"ε1": 1.9, "ε2": 13}, "dip_in_reflectance": {"wavelength_nm": 450, "reflectance_percent": 38}, "interband_ε2": {"0.5 eV": 60, "0.75 eV": 41, "1 eV": 31, "1.25 eV": 23, "1.5 eV": 15, "2 eV": 13, "3 eV": 11, "5 eV": 9.3}, "colour_CIELAB": {"L*": 72, "a*": 0, "b*": 7, "C*": 7}, "sunlight_absorbed_by_an_opaque_piece_percent": 47, "daylight_through_a_10_nm_film_percent": 33, "width_of_hyperbolic_range_eV": 0.0, "absorption_of_a_small_sphere_in_water_um2_per_um3": {"400 to 700 nm": 17, "700 to 1350 nm": 7.3}, "mean_interband_ε2_from_800_to_2500_nm": 32}, "structure": {"cell": {"a": 3.861, "b": 4.58, "c": 26.906}, "sites": [["Y", "2a", 0, 0, 0], ["Y", "4j", 0.5, 0, 0.3546], ["Ir", "4i", 0, 0, 0.2565], ["Ir", "4j", 0.5, 0, 0.0958], ["Sn", "4i", 0, 0, 0.4478], ["Sn", "4j", 0.5, 0, 0.1921]], "relaxed_in": "r²SCAN", "starting_structure": "a guess, made by putting other elements into a known structure and scaling its cell"}, "ground_state": {"method": "r²SCAN", "program": "dft", "energy_above_hull_meV_per_atom": 196, "magnetic_order": "none"}, "notes_on_the_results": {"notes": ["The free electrons' plasma energy is 3.27 eV (4.3 along a, 2.9 along b and 2.3 along c). The plasmon is given for light polarised along a, where the crystal conducts best. That polarisation's ε₁ first rises through zero at 2.34 eV, but with an ε₂ of 7.8 that is too damped to count as a plasmon. The lowest zero that is sharp, or has little loss, is the plasmon at 14.82 eV.", "For light polarised along a, the ε₂ of the transitions between bands is already over 1 at 0.3 eV, the lowest energy that is looked at, so no onset is given. A clear window, in which it stays under 1 just above the plasmon, is looked for only where the plasmon lies under 5 eV.", "At 633 nm, by axis, ε is −1.0 + 11i along a, 3.5 + 16i along b and 3.4 + 14i along c. Depending on the polarisation, it reflects 45% along a, 47% along b and 44% along c, a contrast of 3 points.", "The absorption of a small sphere of it in water has no strong, clear peak between 0.5 and 5 eV, but rises to 49 μm² per μm³ by 5 eV. The sphere's plasmon needs ε₁ near −3.5 and a small ε₂.", "From 1.42 eV to 2.33 eV, ε₁ is negative for one polarisation and positive for another, and that is the widest of several such stretches. But to count as hyperbolic it has to be larger in size than ε₂ in both, and no such range is 0.05 eV wide. Within that stretch it comes nearest at 1.64 eV, where ε is −4.2 + 11i along a, 5.4 + 15i along b and −1.3 + 15i along c."]}, "run_times": {"this_property": ["r²SCAN single point with independent-particle optics (11 atoms, 288 k-points, 185 bands, k·p interpolation between the k-points): 3.0 min on 4 vCPUs (AMD EPYC)."]}}